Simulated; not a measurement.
{"property": "XPS core-level shifts at a defect", "host": "α-quartz SiO₂", "formula": "SiO2", "space_group": "P3_221", "defect": "Ga on a site of Si next to an interstitial K", "symbol": "Ga_Si–K_i(0)", "charge": 0, "series": ["Core-level shifts of K in α-quartz SiO₂", "Core-level shifts of Ga in α-quartz SiO₂", "Core-level shifts of the host's atoms around a guest on a site of Si next to an interstitial K in α-quartz SiO₂"], "method": "Every value is calculated by DFT, and not measured, in the plane-wave PAW program VASP 6.6.1. The cell has 144 sites, on a lattice from r²SCAN in our DFT code, with one mean-value k-point, a cutoff of 410 eV, a finer grid for the density than usual and the PAW files Ga_d_GW, K_sv, O and Si_GW. The start is the lowest state of this charge in an earlier search of many sites, shapes and spins, in r²SCAN and HSE06. Its relaxation is in the meta-GGA r²SCAN, as a closed shell. That state's bonds, charges and core levels are used to choose at most three atoms, within 5.5 Å of the defect. On that structure, r²SCAN, the screened hybrid HSE06 and the GGA PBEsol give each one's binding energy as the difference of two total energies (ΔSCF), without and with a whole core hole. Its electron leaves the cell, the valence electrons relax, and the atoms and the other core electrons are held. The hole has no spin, and there is no spin–orbit coupling. Such an energy holds a constant of the PAW file, so only its shift is given, from a reference in the same supercell. Our own code aligns each cell with the perfect one by its far atoms' core levels, and takes out the potential of a charged defect's images, as Kumagai and Oba's point charges (Phys. Rev. B 89, 195205) in the crystal's calculated static permittivity. Bader charges are from critic2, with the smooth valence density summed in the whole density's basins, so they can differ from all-electron ones. The warm-ups start from neutral atoms' density, which in a charged cell draws a harmless warning from VASP's mixer (BRMIX).", "definitions": "A positive shift is to a higher binding energy. It's that between two peaks of one sample, with one Fermi level, in the limit of few defects. A defect that moves the Fermi level also moves all the peaks together, which isn't counted. A charged defect's own potential is counted, with no screening by free carriers or by a nearby defect of the other sign. The initial-state part is from the Kohn–Sham core level in the ground state, and the screening part is the rest, which is negative where the electrons screen the hole better than at the reference. The final state is the one that an SCF with a closed shell reached, and there are no satellites, widths or intensities. Few atoms lie beside a dilute defect, so a shift doesn't show that its peak could be seen. A small v is a vacancy.", "lab_check": "This method missed its lab check, whose mark was a mean miss of 25%. On 36 shifts of a host's atom with one or two known bonds changed, r²SCAN's mean miss was 0.63 eV, or 56% of the measured shifts' mean size (59% in HSE06 and 52% in PBEsol). Of the 34 that were measured at 0.3 eV or more, it gave 33 the right sign and 1 almost no shift, but it gave the smaller shift of Si–H in silicon the wrong sign. All are lines of O, C, Si, Ge or As, so no metal's line was checked, and none was measured at a lone defect in a bulk crystal. They are of the same bond at a surface, at an interface or in a film, where its strain, screening and charge differ. Our shift was too large in 13 of the 14 where our defect was charged (mostly O–H), and too small in 15 of the 22 where it was neutral. On 6 shifts between two forms of a guest, mostly in heavily doped or implanted samples, r²SCAN's mean miss was 2.55 eV (89%), with every sign right. Most of that miss is from two shifts in SiO₂ between forms of opposite charge, which it made about 2.5 times too large.", "known_error": "In our tests in r²SCAN, a cell about twice as large moved 35 shifts at 16 charged defects by a mean 0.02 eV (1.5% of their mean size) and at most 0.08, and 12 shifts at 6 neutral ones by a mean 0.04 eV (6%) and at most 0.15, at a deep defect in silicon. A cutoff of 600 eV with harder PAW files for the light elements moved 20 shifts by a mean 0.01 eV (0.7%). Like atoms' core levels in the perfect cells differ by up to 0.04 eV, and mostly by under 0.01, so a shift of under 0.1 eV means little. Searching 61 defects again, with three times the random moves, found a lower state at 7 of their 183 stable charges (4%).", "lines": [{"line": "K 2p", "atom": "K1", "which": "the defect's own K", "neighbours_in_r²SCAN": "8 O at 2.38 to 3.09 Å, 1 Ga at 2.98 Å and 1 Si at 2.98 Å", "Bader_charge_in_r²SCAN_e": 0.83, "against": "the line of K_i(+1) in the same crystal", "shift_eV": {"r²SCAN": -1.08, "HSE06": -1.08, "PBEsol": -1.06}, "agreement_between_methods": "The three methods agree on the sign. They span 0.02 eV, or 2% of their mean size.", "parts_in_r²SCAN_eV": {"initial_state": -1.06, "screening": -0.02}, "alignment_and_images_included_in_r²SCAN_eV": -0.74, "reference_sites_in_r²SCAN": [{"neighbours": "8 O at 2.41 to 3.06 Å and 4 Si at 2.96 to 3.08 Å", "Bader_charge_e": 0.84}]}, {"line": "Ga 2p", "atom": "Ga2", "which": "the defect's own Ga", "neighbours_in_r²SCAN": "4 O at 1.77 to 1.85 Å", "Bader_charge_in_r²SCAN_e": 2.01, "against": "the line of Ga_Si(-1) in the same crystal", "shift_eV": {"r²SCAN": 1.25, "HSE06": 1.26, "PBEsol": 1.22}, "agreement_between_methods": "The three methods agree on the sign. They span 0.04 eV, or 3% of their mean size.", "parts_in_r²SCAN_eV": {"initial_state": 1.27, "screening": -0.02}, "alignment_and_images_included_in_r²SCAN_eV": 0.82, "reference_sites_in_r²SCAN": [{"neighbours": "4 O at 1.81 to 1.82 Å", "Bader_charge_e": 2.0}]}, {"line": "O 1s", "atom": "O5", "which": "the O whose bonds the defect changes most, or one of several such, which is on or near a site of its own, 1.8 Å from the nearest part of the defect", "neighbours_in_r²SCAN": "1 Si at 1.59 Å, 1 Ga at 1.85 Å and 1 K at 2.38 Å", "Bader_charge_in_r²SCAN_e": -1.52, "against": "the line of O in the perfect crystal", "shift_eV": {"r²SCAN": -1.29, "HSE06": -1.27, "PBEsol": -1.2}, "agreement_between_methods": "The three methods agree on the sign. They span 0.09 eV, or 7% of their mean size.", "parts_in_r²SCAN_eV": {"initial_state": -0.87, "screening": -0.42}, "alignment_and_images_included_in_r²SCAN_eV": 0.07, "reference_sites_in_r²SCAN": [{"neighbours": "2 Si at 1.61 to 1.62 Å", "Bader_charge_e": -1.63}]}], "structure_in_r²SCAN": {"shape": "One K lies between the sites, with 8 O at 2.38 to 3.09 Å, 1 Ga at 2.98 Å and 1 Si at 2.98 Å. One Ga lies 0.55 Å from a 4-fold site of Si, with 4 O at 1.77 to 1.85 Å. Those two atoms are 2.98 Å apart.", "largest_force_eV_per_Å": 0.03, "triplet_above_the_closed_shell_at_this_structure_and_k_point_eV": 6.61, "nearest_and_most_shifted_atoms": {"columns": "atom, x, y and z (Å from the defect's middle), Bader charge (e), and initial-state shift (eV; Ga 2p, K 2p, O 1s and Si 2p) from its own site in the perfect crystal, or for one of the defect's own atoms from its reference", "rows": ["K1 -0.942 -1.071 -0.423 +0.83 -1.06", "Ga2 0.942 1.071 0.423 +2.01 +1.27", "O3 2.492 1.373 1.226 -1.48 -0.98", "O4 0.148 2.458 -0.376 -1.50 -0.93", "O5 1.242 -0.220 -0.866 -1.52 -0.87", "O6 -0.301 0.340 1.584 -1.51 -0.77", "O7 -2.817 -2.626 -0.451 -1.64 +0.50", "O8 -2.569 -0.969 -2.500 -1.63 +0.51", "O9 -0.644 -3.432 0.854 -1.64 +0.47", "O10 0.843 -2.619 -1.946 -1.64 +0.18", "O11 -2.798 0.833 0.892 -1.63 +0.07", "Si12 -3.647 -1.702 -1.511 +3.26 +0.50", "Si13 3.249 0.446 2.274 +3.25 -0.58", "O14 -1.803 1.462 -1.961 -1.63 +0.11", "Si15 1.957 -1.510 -1.448 +3.24 -0.44", "Si16 -1.790 0.476 2.134 +3.24 -0.29"]}, "references": {"Ga_Si(-1)": "One Ga lies on a 4-fold site of Si, with 4 O at 1.81 to 1.82 Å.", "K_i(+1)": "One K lies between the sites, with 8 O at 2.41 to 3.06 Å and 4 Si at 2.96 to 3.08 Å."}, "primitive_cell_Å": ["4.9192 0.0000 0.0000", "-2.4596 4.2602 0.0000", "0.0000 0.0000 5.4160"], "supercell_matrix": [[-2, 1, 0], [-2, -3, 0], [2, 1, 2]], "nearest_image_Å": 13}, "run_times": ["r²SCAN relaxation in VASP, with core levels and a triplet's single point, 3 runs (144 to 145 atoms): 1,151 to 1,478 s each on 16 vCPUs (AMD EPYC, Intel Xeon).", "r²SCAN relaxation of the perfect cell in VASP, with core levels (144 atoms): 308 s on 16 vCPUs (AMD EPYC).", "r²SCAN single point in VASP, and its Bader charges in critic2, 4 runs (144 to 145 atoms): 293 to 444 s each on 16 vCPUs (AMD EPYC).", "r²SCAN single points without a core hole and with each, in VASP, from a semilocal warm-up, 4 runs (144 to 145 atoms): 243 to 939 s each on 16 vCPUs (AMD EPYC).", "HSE06 single point without a core hole, in VASP, from a semilocal warm-up, 4 runs (144 to 145 atoms): 655 to 1,078 s each on 16 vCPUs (AMD EPYC, Intel Xeon).", "HSE06 single point with a core hole, in VASP, from a semilocal warm-up, 6 runs (144 to 145 atoms): 533 to 1,548 s each on 16 vCPUs (AMD EPYC, Intel Xeon).", "PBEsol single points without a core hole and with each, in VASP, from a semilocal warm-up, 4 runs (144 to 145 atoms): 136 to 427 s each on 16 vCPUs (AMD EPYC, Intel Xeon).", "PBEsol single point without a core hole, in VASP, from a semilocal warm-up (144 atoms): 79 s on 16 vCPUs (Intel Xeon)."]}